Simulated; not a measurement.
{"material": "amorphous Si oxynitride with 55% N", "nominal_atomic_percent": {"N": 33.59, "O": 27.48, "Si": 38.93}, "how_its_cells_were_made": "The learned potential PET-MAD-S 1.6 cooled 6 melts of about 101 atoms (starting temperature 3900 to 4200 K) at 85 to 92 K/ps, with its pressure corrected to DFT's, to 45% of their starting temperature, and then to 300 K in a few ps. VASP, in r²SCAN+rVV10 without spin, then relaxed each glass's atoms and volume at 0 K. Springs kept the hot anions from pairing. So fast a quench leaves more disorder than a real glass has, and the composition may really crystallise or unmix.", "cells": 6, "density": {"method": "The volume that VASP's r²SCAN+rVV10 gave after the learned potential's quench.", "known_error": "It was 4% from the measured density (root mean square) in 45 oxide glasses and dense films.", "g_per_cm3": 2.82}, "thermal_conductivity": {"method": "Calculated by the harmonic theory of Allen and Feldman, in r²SCAN+rVV10 without spin, by our plane-wave PAW DFT code. That relaxed each cell's atoms again at its volume, to 0.003 eV/Å, and found its force constants by perturbation theory, at 500 eV and Γ. They were interpolated to 4×4×4 wavevectors, with the long-ranged forces of the Born charges. A mode's diffusivity sums its couplings to the others by the heat flux, and we gave that sum's delta function a Gaussian's standard deviation of 1.7 meV, which is four spacings of the lower half of the modes. The modes have Bose–Einstein statistics, and the structure is frozen at every temperature. Anharmonicity, the long free paths of sound waves, any electrons' heat and a film's interfaces are left out.", "known_error": "It usually reads low, and it failed its check on films. For about 55 bulk oxide glasses at room temperature, it gave a median 0.8 of the measured value, and 0.65 to 1.1 for eight in ten. About a quarter of those were measured as diffusivities, which we multiplied by our own heat capacities. For 19 oxide and nitride films the median was 0.8 too, but that range was 0.5 to 1.6, and it predicted the changes between one laboratory's films no better than assuming none. In–Zn and In–Ga–Zn oxides read 0.45 to 0.75, and no oxide of Hf or Zr could be checked. Other temperatures are nearly unchecked, and the cold values can be much lower still, as Si₃N₄'s was at 100 K.", "numerical_tests": "In tests on three to fourteen oxide cells each, other k-points, a higher cutoff or HSE06 moved the value at 300 K by under 2%. Twice the atoms moved Al₂O₃'s by 2%, and SiO₂'s by −1 ± 8%. VASP's force constants, with our own sum, agreed within 3% in two cells.", "cautions": ["Some of these results are doubtful; see the notes after them."], "at_300_k_w_per_m_k": 1.2, "its_standard_error_over_the_cells": 0.02, "by_cell_at_300_k_w_per_m_k": {"1": 1.21, "2": 1.19, "3": 1.25, "4": 1.22, "5": 1.24, "6": 1.1}, "thermal_diffusivity_at_300_k_mm2_per_s": 0.606, "by_temperature_w_per_m_k": {"100 K": 0.467, "150 K": 0.733, "200 K": 0.935, "250 K": 1.09, "300 K": 1.2, "400 K": 1.36, "500 K": 1.46, "600 K": 1.52}, "notes_on_the_results": {"cautions": ["In cells 1, 2, 3 and 5, halving or doubling the Gaussian changes the value at 100 K by 11 to 14%."]}}, "minimum_thermal_conductivity": {"method": "Cahill and Pohl's formula, for comparison, with the speeds of sound from Voigt's averages of VASP's r²SCAN+rVV10 elastic constants. For those a learned potential proposed how the ions follow a strain.", "known_error": "For about 75 oxides and nitrides, the value at 300 K was a median 1.0 times the measured one, and 0.7 to 1.6 for eight in ten. Such cells' Young's moduli average about a fifth under the measured ones, so the speeds are probably a tenth low.", "longitudinal_and_transverse_speeds_km_per_s": [8.69, 5.01], "at_300_k_w_per_m_k": 1.5, "at_high_temperature_w_per_m_k": 2.0}, "thermodynamics": {"method": "Our harmonic sums over the same r²SCAN+rVV10 modes of our DFT code, at constant volume.", "known_error": "They weren't checked against measurements. They leave out anharmonicity, expansion, the glass transition and the configurational entropy.", "heat_capacity_j_per_g_k": {"100 K": 0.192, "150 K": 0.344, "200 K": 0.481, "250 K": 0.601, "300 K": 0.703, "400 K": 0.858, "500 K": 0.961, "600 K": 1.03}, "vibrational_entropy_at_300_k_j_per_k_and_mole_of_atoms": 11.2, "zero_point_energy_mev_per_atom": 109.0}, "vibrations": {"method": "Our sums over the same harmonic r²SCAN+rVV10 modes and Allen–Feldman diffusivities of our DFT code, with the cells pooled. A participation ratio is 1 where all atoms share a mode's energy equally.", "known_error": "They weren't checked against measurements. In four cells of various glasses, VASP's wavenumbers agreed within about 5 cm⁻¹ (root mean square). So small a cell describes the lowest band poorly, and overstates a localised mode's participation ratio.", "columns": ["per cent of the modes", "their mean diffusivity in mm²/s", "per cent of the conductivity at 300 K", "their mean participation ratio at Γ", "per cent of the infrared intensity at Γ, by the Born charges of every cell"], "by_wavenumber_per_cm": {"0 to 100": [1.8, 1.669, 8.5, 0.29, 0.0], "100 to 200": [8.8, 0.887, 21.8, 0.46, 0.5], "200 to 300": [12.0, 0.73, 22.7, 0.48, 1.3], "300 to 400": [13.4, 0.626, 19.5, 0.49, 3.4], "400 to 500": [11.9, 0.494, 11.9, 0.47, 6.9], "500 to 600": [7.3, 0.447, 5.5, 0.43, 5.0], "600 to 700": [7.5, 0.367, 3.8, 0.35, 5.7], "700 to 800": [8.4, 0.259, 2.4, 0.32, 10.1], "800 to 900": [8.2, 0.217, 1.5, 0.26, 20.7], "900 to 1000": [7.0, 0.203, 0.9, 0.19, 21.5], "1000 to 1100": [7.0, 0.242, 0.8, 0.19, 15.1], "1100 to 1200": [4.8, 0.243, 0.4, 0.14, 6.2], "1200 to 1300": [1.5, 0.129, 0.1, 0.04, 2.4], "1300 to 1400": [0.2, 0.053, 0.0, 0.02, 0.6], "1400 to 1500": [0.1, 0.043, 0.0, 0.02, 0.2]}}, "dielectric_response": {"method": "Perturbation theory in r²SCAN+rVV10 by our DFT code, on a shifted 2×2×2 mesh, with the ions' part from the harmonic modes at Γ. One soft mode can dominate that part in a cell, so these are medians over every cell.", "known_error": "These weren't themselves checked against measurements. In 356 oxide cells both constants were a median 2% above those of a method in VASP, whose static constant erred by about 25% against measured oxides. That one was 1.6 to 1.8 times too high for five of nine films with much La or Zr, and only 0.4 to 0.6 of the four highest measured constants, those of Nb₂O₅, SrTa₂O₆, LaLuO₃ and a bismuth borate.", "electronic_dielectric_constant": 3.3, "static_dielectric_constant": 6.9, "mean_born_charges_e": {"N": -2.25, "O": -1.89, "Si": 3.27}}, "run_times": ["r²SCAN+rVV10 relaxation, perturbation theory with a field and Allen–Feldman sums in our DFT code, 6 runs (100 to 103 atoms): 343 to 488 s each on 16 vCPUs (AMD EPYC, Intel Xeon)."]}